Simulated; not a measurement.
{"series": "Pb through sheets with a divacancy", "what_changes": "the sheet", "about": "These values are gathered from the members' own records, and the series may have further members that aren't given here. A pair of members is compared in the methods that have both. The methods disagree on it if two put it in opposite orders, each by more than any stated margin, and it's otherwise too close to tell if one is within that margin. Signs are counted likewise. A percentage is null where the mean size is within the margin. Agreement between methods doesn't show that they're right.", "quantities": [{"quantity": "the barrier for one neutral atom to pass through, from where it lands on the upper face (0 where it falls into the opening; a low one can hide a deep trap, as it leaves out the energy to get away), in eV", "methods_and_checks": ["Plane-wave PAW DFT in our DFT code, on a neutral, free-standing sheet. r²SCAN+rVV10 (in TaS₂ and NbS₂, rev-vdW-DF2) relaxed the minima and paths, which the learned potential PET-MAD-S 1.6 proposed, and the other functionals are single points at its structures. The barriers are unchecked, as we found no measured one for a metal's passage through a known opening. Against related measurements, mostly on supported sheets or bulk crystals, r²SCAN+rVV10 missed two of our marks. Taking a top under the free atom's energy plus 0.3 eV as passable, it gave 4 of 5 reported outcomes (3 of them inferred with DFT's help), but not the only one that was blocked, Au at bilayer silica. For K on graphene it gave a binding 46% (0.46 eV) stronger, and a height just over 7% lower, than those on graphite, against marks of 25% and 7%. It met our marks on 6 bond lengths in graphene's holes (1.2% off on average; 4 are EXAFS fits of N-doped carbon powders) and on adatoms' sites and magnetism (5 of 6 right, but not Co's site). The search can miss a lower path or minimum. A second one, with other random starts and twice the effort, moved 5 of 58 random cases' barriers by over 0.1 eV: one down by 0.4 eV (53%), and four up by 8 to 14%. Another learned potential led DFT to a barrier over 0.1 eV lower in 2 of 27 (by 4 to 5%), and to such a deeper minimum in 1 of 28 (by 7% of its binding). Cells about twice as large moved 10 barriers by 0.05 eV on average (1.5% of their mean, but 45% of the smallest), and their binding energies by up to 7%, though the cases that depend most on the k-mesh weren't among them. In 4 cases VASP, on the same structures, differed by up to 0.02 eV in the barrier (at most 8%) and up to 0.13 eV in the binding energy (29% of that one)."], "members": [{"member": "graphene", "note": "A trap lies on the path, out of which the atom has to climb about 1.3 eV in r²SCAN+rVV10, more than the barrier from above. The highest hop stays outside the sheet, on one face, so the crossing itself is easier than the barrier. In r²SCAN+rVV10 the opening holds the atom 2.5 eV more tightly than the perfect sheet does, so getting away costs more than passing.", "r²SCAN+rVV10": 0.34, "HSE06+rVV10": 0.49, "rev-vdW-DF2": 0.43, "RPBE": 0.5}, {"member": "monolayer h-BN", "note": "In r²SCAN+rVV10 the opening holds the atom 5.6 eV more tightly than the perfect sheet does, so getting away costs more than passing.", "r²SCAN+rVV10": 2.42, "HSE06+rVV10": 2.27, "rev-vdW-DF2": 2.52, "RPBE": 2.74}], "agreement": {"margin": 0.1, "all methods": {"on_each_member's_sign": {"agree": 2, "disagree": 0}, "on_each_pair's_order": {"agree": 1, "disagree": 0}}, "HSE06+rVV10 against r²SCAN+rVV10": {"on_each_member's_sign": {"agree": 2, "disagree": 0}, "on_each_pair's_order": {"agree": 1, "disagree": 0}, "mean_difference": 0.0, "mean_absolute_difference_as_percent_of_the_mean_size": 10.9, "mean_absolute_difference_in_changes_between_members_as_percent_of_their_mean_size": 14.4}, "rev-vdW-DF2 against r²SCAN+rVV10": {"on_each_member's_sign": {"agree": 2, "disagree": 0}, "on_each_pair's_order": {"agree": 1, "disagree": 0}, "mean_difference": 0.095, "mean_absolute_difference_as_percent_of_the_mean_size": 6.9, "mean_absolute_difference_in_changes_between_members_as_percent_of_their_mean_size": 0.5}, "RPBE against r²SCAN+rVV10": {"on_each_member's_sign": {"agree": 2, "disagree": 0}, "on_each_pair's_order": {"agree": 1, "disagree": 0}, "mean_difference": 0.24, "mean_absolute_difference_as_percent_of_the_mean_size": 17.4, "mean_absolute_difference_in_changes_between_members_as_percent_of_their_mean_size": 7.7}}}, {"quantity": "the atom's binding energy in the deepest minimum that was found at the opening with the sheet's atoms in their places, from the free atom (positive where it binds), in eV", "methods_and_checks": ["Plane-wave PAW DFT in our DFT code, on a neutral, free-standing sheet. r²SCAN+rVV10 (in TaS₂ and NbS₂, rev-vdW-DF2) relaxed the minima and paths, which the learned potential PET-MAD-S 1.6 proposed, and the other functionals are single points at its structures. The barriers are unchecked, as we found no measured one for a metal's passage through a known opening. Against related measurements, mostly on supported sheets or bulk crystals, r²SCAN+rVV10 missed two of our marks. Taking a top under the free atom's energy plus 0.3 eV as passable, it gave 4 of 5 reported outcomes (3 of them inferred with DFT's help), but not the only one that was blocked, Au at bilayer silica. For K on graphene it gave a binding 46% (0.46 eV) stronger, and a height just over 7% lower, than those on graphite, against marks of 25% and 7%. It met our marks on 6 bond lengths in graphene's holes (1.2% off on average; 4 are EXAFS fits of N-doped carbon powders) and on adatoms' sites and magnetism (5 of 6 right, but not Co's site). The search can miss a lower path or minimum. A second one, with other random starts and twice the effort, moved 5 of 58 random cases' barriers by over 0.1 eV: one down by 0.4 eV (53%), and four up by 8 to 14%. Another learned potential led DFT to a barrier over 0.1 eV lower in 2 of 27 (by 4 to 5%), and to such a deeper minimum in 1 of 28 (by 7% of its binding). Cells about twice as large moved 10 barriers by 0.05 eV on average (1.5% of their mean, but 45% of the smallest), and their binding energies by up to 7%, though the cases that depend most on the k-mesh weren't among them. In 4 cases VASP, on the same structures, differed by up to 0.02 eV in the barrier (at most 8%) and up to 0.13 eV in the binding energy (29% of that one)."], "members": [{"member": "graphene", "r²SCAN+rVV10": 2.97, "HSE06+rVV10": 2.86, "rev-vdW-DF2": 2.72, "RPBE": 1.74}, {"member": "monolayer h-BN", "r²SCAN+rVV10": 6.11, "HSE06+rVV10": 6.33, "rev-vdW-DF2": 6.08, "RPBE": 5.32}], "agreement": {"margin": 0.1, "all methods": {"on_each_member's_sign": {"agree": 2, "disagree": 0}, "on_each_pair's_order": {"agree": 1, "disagree": 0}}, "HSE06+rVV10 against r²SCAN+rVV10": {"on_each_member's_sign": {"agree": 2, "disagree": 0}, "on_each_pair's_order": {"agree": 1, "disagree": 0}, "mean_difference": 0.055, "mean_absolute_difference_as_percent_of_the_mean_size": 3.6, "mean_absolute_difference_in_changes_between_members_as_percent_of_their_mean_size": 10.5}, "rev-vdW-DF2 against r²SCAN+rVV10": {"on_each_member's_sign": {"agree": 2, "disagree": 0}, "on_each_pair's_order": {"agree": 1, "disagree": 0}, "mean_difference": -0.14, "mean_absolute_difference_as_percent_of_the_mean_size": 3.1, "mean_absolute_difference_in_changes_between_members_as_percent_of_their_mean_size": 7.0}, "RPBE against r²SCAN+rVV10": {"on_each_member's_sign": {"agree": 2, "disagree": 0}, "on_each_pair's_order": {"agree": 1, "disagree": 0}, "mean_difference": -1.01, "mean_absolute_difference_as_percent_of_the_mean_size": 22.2, "mean_absolute_difference_in_changes_between_members_as_percent_of_their_mean_size": 14.0}}}]}